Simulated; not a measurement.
{"formula": "Cs3P7", "space_group": "P4_1", "property": "Bader charges", "method": {"name": "r²SCAN+rVV10, with Bader's analysis of the density", "program": "our DFT code", "known_error": "In our tests on over 100 crystals, our DFT code's and VASP's mean charges of an element differed by 0.01 e in the median, and by about 0.3 e at most, in perchlorates, where our DFT code's match a calculation with all the electrons."}, "notes": ["Sites are numbered by element in the order of the structure's list, and are given only where an element's atoms differ by 0.05 e or more.", "A Bader charge is not an oxidation state: in a salt it's usually smaller, and in an alloy it also counts how the atoms share the space.", "Our own script averages the atoms' charges, and gives any maximum of the density on a bond between two like atoms of a non-metal or metalloid to those atoms.", "The remaining notes are on the crystal's structure and ground state.", "The gap in r²SCAN+rVV10 is typically 20 to 30% too narrow, by our tests."], "structure": {"cell": {"a": 9.015, "c": 16.658}, "sites": [["Cs", "4a", 0.0225, 0.1627, 0.006], ["Cs", "4a", 0.2579, 0.3832, 0.5], ["Cs", "4a", 0.2674, 0.5827, 0.9116], ["P", "4a", 0.0019, 0.3427, 0.7966], ["P", "4a", 0.0093, 0.7128, 0.1615], ["P", "4a", 0.0284, 0.3544, 0.1915], ["P", "4a", 0.0974, 0.4434, 0.3072], ["P", "4a", 0.1108, 0.5236, 0.1085], ["P", "4a", 0.2064, 0.3743, 0.7179], ["P", "4a", 0.2104, 0.6039, 0.6889]], "relaxed_in": "r²SCAN+rVV10", "starting_structure": "a calculated one from the Materials Project"}, "values": {"mean_charges_e": {"Cs": 0.79, "P": -0.34}, "charges_of_unlike_sites_e": {"P1": -0.3, "P2": -0.27, "P3": -0.24, "P4": -0.4, "P5": -0.44, "P6": -0.28, "P7": -0.44}, "mean_basin_volumes_Å3": {"Cs": 40.5, "P": 29.5}}, "ground_state": {"method": "r²SCAN+rVV10", "program": "our DFT code", "energy_above_hull_meV_per_atom": 0, "magnetic_order": "none"}, "notes_on_the_results": {"notes": ["The basins leave out 3% of the cell, where the density is under 0.001 electrons per bohr³."]}, "run_times": {"this_property": ["Our DFT code, r²SCAN+rVV10 single point with Bader charges (40 atoms, 36 k-points): 39 s on 16 vCPUs (AMD EPYC)."]}}